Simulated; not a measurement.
{"formula": "ZrCo", "space_group": "Pm-3m", "property": "phonon-limited electrical resistivity", "method": {"name": "An attempt at harmonic phonons and their coupling to each spin's electrons by linear response in PBEsol, without spin–orbit coupling, and then at the Boltzmann equation with the spins held as they came out, whose result our own script scales to the converged plasma energies", "program": "dft"}, "notes": ["Magnons and disorder of the spins are left out. They add to the resistivity and mix the two spins' currents, the more so the nearer the ordering temperature is, which isn't calculated here.", "These numbers are for spins that are held in order, which can itself make directions differ. If the real crystal orders only below 300 K, or not at all, then at 300 K its current isn't polarised, and any disordered moments may scatter more than the phonons do.", "It's in PBEsol since we don't run r²SCAN's linear response on magnets.", "The remaining notes are on the crystal's structure and ground state.", "r²SCAN can give a metal moments that are too large, or that the real one lacks, and can choose the wrong order."], "caution": "Some of these results are doubtful; see the notes after them.", "values": {"resistivity_300K_microohm_cm": null}, "structure": {"cell": {"a": 3.209}, "sites": [["Zr", "1a", 0, 0, 0], ["Co", "1b", 0.5, 0.5, 0.5]], "relaxed_in": "r²SCAN", "starting_structure": "a measured one from the Crystallography Open Database"}, "ground_state": {"method": "r²SCAN", "program": "dft", "energy_above_hull_meV_per_atom": 0, "magnetic_order": "ferromagnetic"}, "notes_on_the_results": {"notes": ["No value is given. PBEsol loses or turns 80% of its moments, so the response would be of another state than the ground state's. Either state may be the real one.", "Its moments change by 82% with the smearing and k-points of the linear response, so they are too fragile for it. The run's numbers follow all the same. They may be far off.", "The DFT code relaxed the crystal again in PBEsol, starting from the ground state's magnetic order, where its volume is 6.6% smaller. The moments within its atoms' spheres are 82% below the ground state's, and its net moment is 0.25 μB per formula unit, against the ground state's 0.99. Linear response gave its harmonic phonons and their coupling to each spin's electrons, on a mesh that stands for a supercell 13 Å wide.", "With the spins held as they came out, the Boltzmann equation gives a perfect crystal 32.9 μΩ cm from phonons at 300 K. The mean free path, weighted by the current, is 2.81 nm. That is so short that a real crystal's resistivity would begin to saturate.", "Carriers, in PBEsol: those of the majority spin have a plasma energy of 4.75 eV and 0.52 states per eV per atom, with λ = 0.94 and λ_tr = 0.95. Those of the minority have a plasma energy of 3.44 eV and 0.75 states per eV per atom, with λ = 1.26 and λ_tr = 1.39. λ_tr counts each collision by how much it turns the current.", "By Ziman's formula, each spin's conductivity goes as its plasma energy squared over λ_tr. If only phonons scatter, and no collision flips a spin, the current's spin polarisation is then +47%.", "By Drude's formula, the resistivity is scaled from the plasma energies on the Fermi surface's mesh to the converged ones. On half as many points along each axis of that mesh, it differs by 3%. For any spin that carries much of the current, the full mesh's density of states is within 3% of the converged one. The phonons' own mesh wasn't refined. At q = (0.5, 0, 0) and q = (0.5, 0.5, 0) in the reciprocal axes of the cell that is given, where a distortion would double the primitive cell, the phonons are merely interpolated, so an instability there could be missed."], "on_the_method": {"known_error": "It leaves out magnons and disorder of the spins, and in our tests it gave 0.24 to 0.79 times the measured resistivities of seven magnets that are ordered at 300 K, and Fe's current a polarisation of 21%, against 77% measured in a film (arXiv:2412.20531). Those runs had passed the checks that this one failed."}}, "run_times": {"this_property": ["PBEsol single point (2 atoms, 256 k-points, spin-polarised): 3 s on 4 vCPUs (Intel Xeon 6975P-C).", "PBEsol relaxation, 2 runs (2 atoms, spin-polarised, 5 steps): 16 s (2,916 k-points) and 31 s (6,912 k-points) on 4 vCPUs (Intel Xeon).", "PBEsol DFPT electron–phonon coupling with its ground state and Boltzmann resistivity (2 atoms, 1,458 k-points, 54-point q-mesh, 21,296-point fine k- and q-mesh, spin-polarised): 3.4 min on 16 vCPUs (Intel Xeon).", "Together these used 58 vCPU-minutes."]}}